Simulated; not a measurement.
{"formula": "Mg6Pd5Au", "space_group": "Cmmm", "property": "Bader charges", "method": {"name": "r²SCAN, with Bader's analysis of the density", "program": "our DFT code", "known_error": "In our tests on over 100 crystals, our DFT code's and VASP's mean charges of an element differed by 0.01 e in the median, and by about 0.3 e at most, in perchlorates, where our DFT code's match a calculation with all the electrons."}, "notes": ["Sites are numbered by element in the order of the structure's list, and are given only where an element's atoms differ by 0.05 e or more.", "A Bader charge is not an oxidation state: in a salt it's usually smaller, and in an alloy it also counts how the atoms share the space.", "Our own script averages the atoms' charges, and gives any maximum of the density on a bond between two like atoms of a non-metal or metalloid to those atoms.", "Electrons between the atoms, as in an electride, count as an atom's unless the density has a maximum there.", "The values leave out spin–orbit coupling."], "values": {"mean_charges_e": {"Mg": 1.59, "Pd": -1.56, "Au": -1.75}, "charges_of_unlike_sites_e": {"Pd1": -1.51, "Pd2": -1.64, "Pd3": -1.5}, "mean_basin_volumes_Å3": {"Mg": 5.5, "Pd": 26.0, "Au": 28.7}}, "structure": {"cell": {"a": 4.498, "b": 13.495, "c": 6.324}, "sites": [["Mg", "4k", 0, 0, 0.2455], ["Mg", "8n", 0, 0.3315, 0.2477], ["Pd", "2b", 0.5, 0, 0], ["Pd", "4i", 0, 0.166, 0], ["Pd", "4j", 0, 0.1669, 0.5], ["Au", "2c", 0.5, 0, 0.5]], "relaxed_in": "r²SCAN", "starting_structure": "a calculated one from the Alexandria database"}, "ground_state": {"method": "r²SCAN", "program": "our DFT code", "energy_above_hull_meV_per_atom": 2, "magnetic_order": "none"}, "run_times": {"this_property": ["Our DFT code, r²SCAN single point with Bader charges (12 atoms, 480 k-points): 16 s on 16 vCPUs (AMD EPYC)."]}}